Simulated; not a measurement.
{"formula": "TiWB3", "space_group": "Cmcm", "property": "relaxed structure and formation energy", "method": {"name": "r²SCAN", "program": "dft", "known_error": "On alloys and other crystals with few anions or none in our tests, it missed measured formation enthalpies by 0.05 eV per atom and volumes by 1.5% on average. Its competing phases and elements may have used one too. Put on one zero, their energies agreed within 0.13 meV per atom in nine of ten, but about one magnetic run in fifty ended in another state."}, "notes": ["A learned potential took the relaxation's first steps, and DFT finished it. No distortion of lower symmetry was looked for, except any that an order of spins or orbitals brings, so the crystal may be unstable against one.", "The values with spin–orbit coupling rest on a further run, with no atom moved. All the others leave it out.", "The hull is built from a list of measured and predicted phases of these elements, in the same method. Most of those were relaxed by a learned potential and then loosely by DFT, which in a few left the potential's cell as it was.", "In our tests the cohesive energies of 22 transition metals missed by 0.4 eV per atom on average, and a compound carries its elements' errors in proportion.", "The states at the Fermi level are averaged over about 0.1 eV.", "A label such as B1 counts that element's sites, in the structure's order.", "The formation energy is relative to ω-Ti (lower in r²SCAN than its usual form), bcc W and α-rhombohedral B.", "Our list of phases has no other structure of this formula, so none was compared."], "values": {"formation_energy_eV_per_atom": -0.819, "energy_above_hull_meV_per_atom": 2, "cohesive_energy_eV_per_atom": 7.06, "band_gap_eV": 0.0, "states_at_fermi_level_per_eV_per_atom": 0.25, "unenhanced_sommerfeld_coefficient_mJ_per_K2_per_mol_of_atoms": 0.6, "density_g_per_cm3": 9.51, "volume_Å3_per_atom": 9.23, "magnetic_order": "none", "formation_energy_with_spin_orbit_eV_per_atom": -0.809, "band_gap_with_spin_orbit_eV": 0.0, "states_at_fermi_level_with_spin_orbit_per_eV_per_atom": 0.26, "dimensions_of_bonding": 3, "is_polar": false, "nearest_neighbours_Å": {"B–B": 1.75, "W–B": 2.32, "Ti–B": 2.37}, "neighbours": {"Ti": "12 B (6 at 2.37, 4 at 2.38 and 2 at 2.40 Å), 2 W at 2.96 Å and 6 Ti (4 at 3.06 and 2 at 3.19 Å)", "W": "7 B (2 at 2.32, 4 at 2.33 and 1 at 2.48 Å), 8 W (4 at 2.81, 2 at 3.06 and 2 at 3.19 Å) and 2 Ti at 2.96 Å", "B1": "3 B (1 at 1.75 and 2 at 1.80 Å), 2 W at 2.32 Å and 4 Ti at 2.37 Å", "B2": "3 B at 1.75 Å and 6 Ti (2 at 2.37 and 4 at 2.38 Å)", "B3": "2 B at 1.80 Å (117° apart), 5 W (4 at 2.33 and 1 at 2.48 Å) and 2 Ti at 2.40 Å"}, "lowest_mixture_of_other_formulas": [{"formula": "TiB2", "space_group": "P6/mmm", "share_of_atoms": 0.6, "formation_energy_eV_per_atom": -1.115, "structure_is_from": "the Materials Project"}, {"formula": "WB", "space_group": "I4_1/amd", "share_of_atoms": 0.4, "formation_energy_eV_per_atom": -0.379, "structure_is_from": "the Materials Project"}], "energy_above_that_mixture_meV_per_atom": 2}, "structure": {"cell": {"a": 3.191, "b": 18.928, "c": 3.055}, "sites": [["Ti", "4c", 0, 0.0701, 0.25], ["W", "4c", 0, 0.7959, 0.25], ["B", "4c", 0, 0.3849, 0.25], ["B", "4c", 0, 0.4773, 0.25], ["B", "4c", 0, 0.6649, 0.25]], "relaxed_in": "r²SCAN", "before_relaxation": {"source": "a calculated one, made by putting other elements into a structure from the Materials Project or the Crystallography Open Database and relaxing it with the learned potential PET-OMat", "space_group": "Cmcm", "cell": {"a": 3.2, "b": 19.023, "c": 3.063}, "sites": [["Ti", "4c", 0, 0.0699, 0.25], ["W", "4c", 0, 0.7964, 0.25], ["B", "4c", 0, 0.3852, 0.25], ["B", "4c", 0, 0.477, 0.25], ["B", "4c", 0, 0.6647, 0.25]]}}, "notes_on_the_results": {"notes": ["The relaxed crystal is itself among the listed phases, one from Alexandria.", "No lower state came from starting with parallel or opposed spins."]}, "run_times": {"relaxation_and_ground_state": ["The learned potential PET-MAD, first guess at the structure, which DFT may not use (10 atoms): 14 s on 4 vCPUs (AMD EPYC).", "r²SCAN single point, 9 runs (10 atoms): from 7 s (336 k-points, light settings) to 20 s (336 k-points, spin-polarised, light settings) on 4 vCPUs (AMD EPYC), summing to 1.8 min.", "r²SCAN single point, 4 runs (20 atoms, spin-polarised, light settings): from 8 s (168 k-points) to 19 s (240 k-points) on 16 vCPUs (AMD EPYC), summing to 46 s.", "r²SCAN relaxation (10 atoms, 384 k-points, 6 steps): 9 s on 16 vCPUs (AMD EPYC).", "r²SCAN single point with band energies (10 atoms, 528 k-points, bands at 422 k-points): 9 s on 16 vCPUs (AMD EPYC).", "r²SCAN single point with density of states (10 atoms, 196 k-points, 1,568-point k-mesh for the density of states): 6 s on 16 vCPUs (AMD EPYC).", "r²SCAN+SOC single point with density of states (10 atoms, 196 k-points, 1,568-point k-mesh for the density of states): 17 s on 16 vCPUs (AMD EPYC).", "Together these used 31 vCPU-minutes."]}}